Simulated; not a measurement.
{"formula": "BaEu2CoO5", "space_group": "Immm", "property": "electric field gradients and quadrupole couplings", "method": {"name": "r²SCAN+U (U = 2.3 eV on Co)", "program": "dft", "known_error": "These runs use the DFT code's usual PAW data, as the ground state did."}, "notes": ["The gradients are for atoms at rest. Vzz is the tensor's principal value of largest size. A coupling is the size of eQVzz/h, for the isotope's tabulated quadrupole moment Q (Stone, IAEA, INDC(NDS)-0833, 2021). A site's number counts its element's sites in the structure's order.", "Spin–orbit coupling is left out, which can move the gradients at and beside Eu. In our tests it moved some heavy elements' by next to nothing, and Bi's in Bi₂Se₃ by over half.", "The gradients are those of the magnetic state, whose order, uneven filling of the orbitals or slight distortion can give a site a gradient or an asymmetry that the structure's symmetry forbids. Where it makes a site's atoms differ, the largest is given. An NQR line leaves out the hyperfine field of that order, which would split it.", "The remaining notes are on the crystal's structure and ground state.", "r²SCAN can make the volume of a compound of divalent Eu 5% too small. It also binds trivalent Eu too weakly, by about 0.6 eV for each Eu atom beyond its usual error, in our test against measurement.", "r²SCAN+U can choose the wrong magnetic order, or give one to a crystal that really has none."], "caution": "Some of these results are doubtful; see the notes after them.", "values": {"sites": {"Ba": {"Vzz_1e21_V_per_m2": 8.31, "asymmetry": 0.94, "isotope": "137Ba", "quadrupole_coupling_size_MHz": 47.4, "highest_NQR_line_MHz": 27.0}, "Eu": {"Vzz_1e21_V_per_m2": null}, "Co": {"Vzz_1e21_V_per_m2": -10.0, "asymmetry": 0.6, "Vzz_axis": "along c", "isotope": "59Co", "quadrupole_coupling_size_MHz": 102, "highest_NQR_line_MHz": 20.9}, "O1": {"Vzz_1e21_V_per_m2": 7.45, "asymmetry": 0.69, "isotope": "17O", "quadrupole_coupling_size_MHz": 4.61, "highest_NQR_line_MHz": 1.28}, "O2": {"Vzz_1e21_V_per_m2": 2.15, "asymmetry": 0.29, "isotope": "17O", "quadrupole_coupling_size_MHz": 1.33, "highest_NQR_line_MHz": 0.393}}}, "structure": {"cell": {"a": 3.778, "b": 5.888, "c": 11.607}, "sites": [["Ba", "2a", 0, 0, 0], ["Eu", "4j", 0.5, 0, 0.295], ["Co", "2c", 0.5, 0.5, 0], ["O", "2d", 0.5, 0, 0.5], ["O", "8l", 0, 0.2405, 0.3568]], "relaxed_in": "r²SCAN+U (U = 2.3 eV on Co)", "starting_structure": "a calculated one from the Materials Project"}, "ground_state": {"method": "r²SCAN+U", "program": "dft", "energy_above_hull_meV_per_atom": 0, "magnetic_order": "ferromagnetic", "kind_of_order_is_decided_in_this_method": false}, "notes_on_the_results": {"notes": ["In 10²¹ V/m², Vzz comes out as −8.52 (asymmetry 0.48) at Eu. That isn't given as a value, since the f shell isn't half full, and this calculation can't be relied on for which of its orbitals are filled.", "At Ba, O1 and O2, a coarser mesh of k-points may change the gradient by up to a quarter, or by 0.04 × 10²¹ V/m² where it is small.", "Where the asymmetry is near 1, Vzz's sign and axis say little.", "The remaining notes are on the crystal's structure and ground state.", "Its Eu has a moment of about 6 μB, which marks it as trivalent, or nearly so. The real trivalent ion has no moment in its ground state, since its orbital moment, which is left out here, cancels its spin. r²SCAN+U also puts its one empty majority-spin 4f level at or just above the Fermi level, which closes any real gap or makes it far too narrow.", "The magnetic order is undecided, since the lowest states are too close to rank with confidence.", "The electrons with a U may settle in several states, and this is the lowest that a search found in this cell.", "r²SCAN puts europium's filled 4f states too high, which often closes a gap, and then makes its magnetic order unreliable. In that functional the crystal's electrons nearly fill whole bands, so the real one may well be a semiconductor."]}, "run_times": {"this_property": ["r²SCAN+U single point with electric field gradients (9 atoms, 3,000 k-points, spin-polarised): 2.1 min on 16 vCPUs (Intel Xeon).", "r²SCAN+U single point with electric field gradients on a coarser k-mesh as a check (9 atoms, 1,536 k-points, spin-polarised): 2.6 min on 4 vCPUs (Intel Xeon).", "Together these used 44 vCPU-minutes."]}}